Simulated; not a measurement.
{"material": "amorphous Si₇₃Zr₁₂Ti₉B₆ oxide", "nominal_atomic_percent": {"B": 2.02, "O": 66.33, "Si": 24.58, "Ti": 3.03, "Zr": 4.04}, "how_its_cells_were_made": "The learned potential PET-MAD-S 1.6 cooled 6 melts of about 100 atoms (starting temperature 4200 to 4500 K) at 110 to 120 K/ps, with its pressure corrected to DFT's, to 45% of their starting temperature, and then to 300 K in a few ps. VASP, in r²SCAN+rVV10 without spin, then relaxed each glass's atoms and volume at 0 K. Springs kept the hot anions from pairing. So fast a quench leaves more disorder than a real glass has, and the composition may really crystallise or unmix.", "cell": "Number 5 of 6. One cell's values scatter about the glass's.", "atoms_in_the_cell": {"B": 2, "O": 65, "Si": 24, "Ti": 3, "Zr": 4}, "structure": {"method": "A learned potential's quench, last relaxed in r²SCAN+rVV10 by our DFT code.", "cubic_cell_side_angstrom": 11.214, "positions_angstrom": {"B": [[1.7, 3.0, 9.38], [7.87, 2.96, 0.26]], "O": [[2.87, 6.27, 10.89], [9.09, 8.6, 10.8], [3.18, 8.21, 4.01], [10.35, 8.25, 8.65], [1.75, 4.15, 10.09], [1.38, 6.49, 1.76], [1.22, 6.56, 8.21], [10.52, 3.92, 7.44], [0.64, 4.12, 2.63], [2.62, 0.38, 8.24], [4.97, 1.65, 0.68], [0.93, 10.63, 9.92], [7.59, 10.61, 0.19], [5.83, 3.32, 3.56], [2.6, 2.87, 8.35], [9.16, 1.85, 8.31], [8.91, 10.64, 9.03], [6.91, 9.02, 9.32], [7.12, 5.28, 5.01], [4.12, 10.9, 2.18], [10.95, 1.67, 3.13], [3.54, 5.39, 8.49], [2.71, 8.6, 0.64], [1.11, 10.65, 2.84], [9.83, 6.09, 10.13], [1.68, 4.65, 6.59], [7.98, 1.27, 4.0], [8.04, 2.01, 1.23], [8.79, 3.95, 0.07], [4.42, 10.39, 10.89], [8.19, 3.14, 6.33], [3.01, 6.92, 6.36], [1.63, 9.42, 7.63], [4.0, 8.27, 9.45], [3.26, 4.6, 2.34], [6.07, 5.68, 1.95], [10.58, 5.6, 5.4], [6.19, 0.16, 5.41], [4.5, 5.92, 4.44], [2.55, 0.9, 0.29], [9.34, 3.76, 3.45], [0.19, 3.19, 5.06], [7.9, 10.01, 3.97], [6.76, 7.85, 4.7], [4.74, 1.77, 9.33], [7.55, 8.17, 2.12], [0.02, 0.81, 0.73], [11.0, 8.09, 5.86], [4.9, 10.03, 7.14], [5.27, 8.0, 0.52], [11.06, 0.13, 7.61], [6.04, 6.91, 7.03], [1.9, 5.9, 4.18], [8.7, 11.2, 6.37], [3.56, 10.97, 5.04], [4.43, 1.48, 6.79], [8.31, 4.4, 8.72], [0.87, 1.99, 9.77], [8.58, 6.98, 6.38], [9.3, 7.6, 3.96], [7.32, 6.1, 10.68], [0.46, 7.73, 10.88], [9.72, 10.74, 2.23], [4.36, 4.03, 10.64], [6.77, 2.98, 10.64]], "Si": [[4.09, 8.8, 10.97], [9.86, 7.04, 5.38], [0.15, 4.37, 6.14], [3.62, 1.63, 8.16], [9.45, 0.34, 7.82], [4.01, 0.35, 0.71], [1.8, 5.24, 2.7], [1.8, 7.25, 0.41], [11.11, 0.34, 2.27], [7.89, 8.37, 3.67], [3.17, 4.96, 10.03], [9.01, 3.35, 7.7], [1.22, 10.8, 8.33], [8.12, 9.75, 10.13], [10.86, 3.22, 3.53], [7.05, 6.67, 5.81], [8.53, 5.13, 10.17], [3.16, 6.77, 4.73], [5.2, 2.64, 10.62], [2.41, 5.83, 7.42], [4.75, 0.03, 6.1], [10.24, 7.64, 10.15], [7.75, 0.06, 5.06], [1.11, 0.77, 10.8]], "Ti": [[4.94, 4.79, 3.09], [6.68, 7.0, 0.95], [0.49, 8.06, 7.52]], "Zr": [[7.96, 0.21, 1.96], [2.88, 10.07, 3.47], [5.46, 8.46, 8.14], [7.67, 3.44, 4.44]]}}, "density": {"method": "The volume that VASP's r²SCAN+rVV10 gave after the learned potential's quench.", "known_error": "It was 4% from the measured density (root mean square) in 45 oxide glasses and dense films.", "g_per_cm3": 2.64}, "thermal_conductivity": {"method": "Calculated by the harmonic theory of Allen and Feldman, in r²SCAN+rVV10 without spin, by our plane-wave PAW DFT code. That relaxed the cell's atoms again at its volume, to 0.003 eV/Å, and found its force constants by perturbation theory, at 500 eV and Γ. They were interpolated to 4×4×4 wavevectors, with the long-ranged forces of the Born charges. A mode's diffusivity sums its couplings to the others by the heat flux, and we gave that sum's delta function a Gaussian's standard deviation of 1.4 meV, which is four spacings of the lower half of the modes. The modes have Bose–Einstein statistics, and the structure is frozen at every temperature. Anharmonicity, the long free paths of sound waves, any electrons' heat and a film's interfaces are left out.", "known_error": "It usually reads low, and it failed its check on films. For about 55 bulk oxide glasses at room temperature, it gave a median 0.8 of the measured value, and 0.65 to 1.1 for eight in ten. About a quarter of those were measured as diffusivities, which we multiplied by our own heat capacities. For 19 oxide and nitride films the median was 0.8 too, but that range was 0.5 to 1.6, and it predicted the changes between one laboratory's films no better than assuming none. In–Zn and In–Ga–Zn oxides read 0.45 to 0.75, and no oxide of Hf or Zr could be checked. Other temperatures are nearly unchecked, and the cold values can be much lower still, as Si₃N₄'s was at 100 K.", "at_300_k_w_per_m_k": 0.769, "along_x_y_and_z_at_300_k_w_per_m_k": [0.753, 0.799, 0.756], "by_temperature_w_per_m_k": {"100 K": 0.427, "150 K": 0.561, "200 K": 0.652, "250 K": 0.718, "300 K": 0.769, "400 K": 0.842, "500 K": 0.889, "600 K": 0.92}}, "dielectric_response": {"method": "Perturbation theory in r²SCAN+rVV10 by our DFT code, on a shifted 2×2×2 mesh, with the ions' part from the harmonic modes at Γ. One soft mode can dominate that part in a cell.", "known_error": "These weren't themselves checked against measurements. In 356 oxide cells both constants were a median 2% above those of a method in VASP, whose static constant erred by about 25% against measured oxides. That one was 1.6 to 1.8 times too high for five of nine films with much La or Zr, and only 0.4 to 0.6 of the four highest measured constants, those of Nb₂O₅, SrTa₂O₆, LaLuO₃ and a bismuth borate.", "electronic_dielectric_constant": 2.54, "static_dielectric_constant": 5.43, "mean_born_charges_e": {"B": 2.27, "O": -1.78, "Si": 3.43, "Ti": 3.77, "Zr": 4.38}}, "run_times": ["r²SCAN+rVV10 relaxation, perturbation theory with a field and Allen–Feldman sums in our DFT code (98 atoms): 453 s on 16 vCPUs (AMD EPYC)."]}